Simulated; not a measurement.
{"formula": "MgIn2", "space_group": "C2/m", "property": "orbital make-up of the electronic states", "method": {"name": "r²SCAN, with Löwdin's projections of the states", "program": "our DFT code", "known_error": "In our tests on 61 crystals, our DFT code and VASP agreed within 0.05 eV on a centre and 1 point on a share nine times in ten, but another choice of orbitals often changes a share by 10 to 60% of itself, and typically moves a centre by 0.1 eV, or by 0.3 for an early metal's d and 0.7 for a metal's p."}, "notes": ["Our DFT code projects the states on free atoms' orbitals, made orthogonal by Löwdin's method, and our own script averages over energy, so counts and shares are approximate.", "A shell's centre is the mean energy of the middle 80% of its filled states, over all its element's atoms, and its marks are the means around their 10% and 90% points. Its count includes its share of the bonds, so a formally empty shell has one too.", "Energies are from the Fermi level, and states are counted down to −17 eV. A shell may have gaps between its marks, so its centre is a mean and needn't be a level. Weight in a distant band can pull a mark far out, and the centre too.", "Densities of states are of both spins, and are converged to about 5%, except beside narrow peaks and in dips. Those at the Fermi level are averaged over about 0.1 eV, so beside a steep edge they take in its tail.", "The rest of the states lies in shells that aren't named, such as most elements' outer s, or in no orbital, as between the atoms. Most metals' empty p shells aren't projected on, so their neighbours' counts and shares take in part of that weight.", "These states are calculated without spin–orbit coupling, which would split In 5p."], "caution": "The crystal's structure or ground state is in some doubt; see the notes after the results.", "structure": {"cell": {"a": 12.505, "b": 3.336, "c": 7.342, "beta": 108.26}, "sites": [["Mg", "4i", 0.0312, 0, 0.2999], ["In", "4i", 0.3195, 0, 0.363], ["In", "4i", 0.364, 0, 0.9637]], "relaxed_in": "r²SCAN", "starting_structure": "a calculated one from the Alexandria database"}, "values": {"filled_shells": {"In 5s": {"electrons_per_atom": 1.4, "centre_eV": -4.94, "lower_mark_eV": -8.4, "upper_mark_eV": -1.1}, "In 5p": {"electrons_per_atom": 2.2, "centre_eV": -3.31, "lower_mark_eV": -7.3, "upper_mark_eV": -0.6}}, "states_at_the_fermi_level_per_eV_per_atom": 0.42, "mean_states_per_eV_per_atom_in_ranges_from_the_fermi_level": {"−1.5 to 0 eV": 0.39, "−0.3 to 0 eV": 0.39, "0 to 0.3 eV": 0.43, "0 to 1.5 eV": 0.45}, "shares_at_the_fermi_level_percent": {"In 5p": 61, "In 5s": 22, "the rest": 17}, "states_at_the_fermi_level_per_eV_per_atom_of_its_element": {"In 5s": 0.14, "In 5p": 0.38}}, "ground_state": {"method": "r²SCAN", "program": "our DFT code", "energy_above_hull_meV_per_atom": 51, "magnetic_order": "none"}, "notes_on_the_results": {"notes": ["Within 1.5 eV of the Fermi level the density of states, per eV and atom and averaged over about 0.1 eV, is highest (0.48) at +0.80 eV. Within 1.5 eV of the Fermi level it is lowest (0.37) at the lower end of that range.", "The remaining notes are on the crystal's structure and ground state.", "Another structure of this formula, one built by analogy with a form of MgAl₂, in space group I4_1/amd, lies 32 meV per atom below the crystal."]}, "run_times": {"this_property": ["Our DFT code, r²SCAN single point with density of states (6 atoms, 605 k-points, 4,000-point k-mesh for the density of states): 36 s on 16 vCPUs (Intel Xeon)."]}}